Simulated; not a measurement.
{"formula": "Pb2NiPuO8", "space_group": "Cmmm", "property": "effective masses", "method": {"name": "r²SCAN+U without spin–orbit coupling or phonons, as the bare bands' conductivity masses, averaged over each edge's carriers at 300 K", "program": "The DFT code and BoltzTraP2 26.3.1"}, "notes": ["A carrier's mass is the harmonic mean over directions.", "The distance to the next band is the least at one k-point, among the states within 0.1 eV of the edge.", "The masses are averaged over magnetic domains.", "The moments are held in their order, which a real crystal may have lost at 300 K. Another order, even of nearly the same energy, can halve or double a heavy mass.", "These masses can depend strongly on the U, and with the same U two codes differed by a quarter in one of our tests. Real carriers in such a crystal may hop as small polarons, which are left out.", "In reality an actinide's 5f bands are much changed by spin–orbit coupling and by correlation, which are left out, so the figures for any edge that is made of them are only a rough guide.", "The remaining notes are on the crystal's structure and ground state.", "A partly filled 5f shell has several states in r²SCAN, and a calculation can end in one that is up to 0.1 eV per atom above the lowest, with another gap and another ranking of the magnetic orders.", "r²SCAN puts the filled 5f levels of plutonium too high and the empty ones too low, so the real gap may be much wider than r²SCAN's, as it was by 1.5 to 2 eV in our tests of three dioxides.", "r²SCAN+U can choose the wrong magnetic order, or give one to a crystal that really has none."], "caution": "Some of these results are doubtful; see the notes after them.", "structure": {"cell": {"a": 7.075, "b": 7.112, "c": 6.42}, "sites": [["Pb", "4k", 0, 0, 0.2419], ["Ni", "2b", 0.5, 0, 0], ["Pu", "2c", 0.5, 0, 0.5], ["O", "4g", 0.2052, 0, 0], ["O", "4h", 0.1931, 0, 0.5], ["O", "8n", 0, 0.3166, 0.2616]], "relaxed_in": "r²SCAN+U (U = 2.4 eV on Ni)", "starting_structure": "a calculated one from the Alexandria database"}, "values": {"electron_mass_mₑ": 20, "electron_masses_by_direction_mₑ": {"along c": 11, "along b": 29, "along a": 35}, "electron_density_of_states_mass_mₑ": 13, "effective_density_of_conduction_states_at_300_K_per_cm3": 1.2e+21, "distance_to_the_next_conduction_band_of_its_spin_eV": 0.15, "hole_mass_mₑ": 4.0, "hole_masses_by_direction_mₑ": {"along b": 3.7, "along a": 4.0, "along c": 4.4}, "hole_density_of_states_mass_mₑ": 4.3, "effective_density_of_valence_states_at_300_K_per_cm3": 2.2e+20, "distance_to_the_next_valence_band_of_its_spin_eV": 0.66}, "ground_state": {"method": "r²SCAN+U", "program": "dft", "energy_above_hull_meV_per_atom": 63, "magnetic_order": "antiferromagnetic"}, "notes_on_the_results": {"notes": ["The gap of these bands, 0.99 eV, is well under HSE06's, 2.53, so their edges may be other states than the real ones, or have other shapes.", "The magnetic cell is twice as large as the crystal's primitive cell. That folds the bands, so the next band can be the same one, brought from another wavevector.", "The remaining notes are on the crystal's structure and ground state.", "The crystal's relaxation began in space group C2/m with 12 atoms in the primitive cell, and ended within 0.03 Å of the higher symmetry of space group Cmmm.", "The ground state's moments on plutonium are the spins alone, without the orbital moments that spin–orbit coupling brings. The real moments on plutonium, and their order, may be quite different, or they may vanish."], "on_the_method": {"known_error": "We have no test on magnets or on bands as narrow as its electrons' and holes', whose masses depend strongly on the functional and the U, and whose real carriers often hop as small polarons."}}, "run_times": {"this_property": ["r²SCAN+U single point with band energies, 5 runs (24 atoms, 128 k-points, spin-polarised): from 82 s (bands at 82 k-points) to 15 min (bands at 320 k-points) on 16 vCPUs, summing to 33 min.", "BoltzTraP2, band interpolation and Boltzmann transport (24 atoms, 10 bands, 386 irreducible k-points): 8 s on 4 vCPUs (AMD EPYC).", "Together these used 8.9 vCPU-hours."]}}